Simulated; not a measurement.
{"step": "Al(CH3)2F* → Al(CH3)2* + F*", "face": "Rh(111)", "about": "Part of a network of reactions for the thermal atomic layer deposition of Rh on itself. The slab was cut from the crystal at rev-vdW-DF2's lattice (a = 3.811 Å), and is 6.6 Å thick, with its lowest 50% of atoms held. In rev-vdW-DF2's tests of this slab with Cl, CO and an adatom, a finer k-mesh than the energies' moved an energy of adsorption by up to 0.01 eV (0.6%), a wider cell (where the site was the same) by 0.04 eV (2.1%), and more held layers by 0.06 eV (3.0%), where the percentages are of those energies' mean size. The clean slab has no moment in rev-vdW-DF2, but r²SCAN+rVV10 has a magnetic state that is 3 meV an atom lower, which isn't used.", "method": "Plane-wave PAW DFT in our DFT code. rev-vdW-DF2 made the structures and vibrations, from starts that learned potentials proposed, and r²SCAN+rVV10, optB88-vdW and RPBE are single points on those structures. optB88-vdW is close kin to rev-vdW-DF2, so their agreement shows little, and RPBE has no dispersion, so it binds large fragments too weakly. A star marks what is adsorbed. Each fragment is alone in its cell on a clean face, where a film that grows is crowded and rough. Energies are electronic, with no zero-point energy unless they say so. The slab is Rh64, with its lowest 32 atoms held, in a cell of 1.01 nm² by 25 Å, with a dipole correction. Its k-mesh is 2×2 shifted for structures and 3×3 shifted for energies, which are extrapolated from a Gaussian smearing of 0.2 eV. Each energy had a search for lower electronic states. rev-vdW-DF2's also tested for a magnet, and the other methods have spin only where it found one. Wavenumbers are with the slab held still, so by the reduced mass the stretch of a bond to one of its atoms is too low, by up to about half where that atom is much the lighter. Reactants and products are each at their lowest found, and apart, from runs that aren't among those timed here. Free molecules and solids were relaxed in rev-vdW-DF2 too, in cells and meshes of their own, and each method has one cutoff for them and the slab. Atoms count as bonded within 1.22 times the sum of their covalent radii plus 0.1 Å, and hollows of different stacking aren't told apart.", "search": "The learned potential PET-MAD began 18 scans and 40 guesses with the bonds half made, and refined the lowest, which it also tried at 24 other places. Another learned potential climbed from 32 copies of the lowest tops. DFT tried 4 of the lowest paths, and a lower one may exist. Moves between sites and conformers are taken to be faster than the step. One calculator jumped between all these structures, which is the likely cause of any warning on its trajectory's energy.", "known_errors": ["Against 15 barriers of small molecules on Ru, Rh, Ir and NiAl, derived from measurements (three are those of functionals that match molecular beams, one of them RPBE), the mean absolute error was 0.41 eV (46% of the mean size) in rev-vdW-DF2, 0.50 (55%) in r²SCAN+rVV10, 0.35 (39%) in optB88-vdW and 0.16 (18%) in RPBE. On average rev-vdW-DF2 put the 7 from the gas 0.56 eV (77%) too low, the 5 splittings on the surface 0.29 eV (31%) too low and the 3 recombinations 0.28 eV (22%) too high. In rev-vdW-DF2, 29 differences between them of over 0.2 eV (0.87 on average) were 58% off, and 86% had the right sign. So rev-vdW-DF2 missed our pass mark (0.2 eV and 25%, with differences under 50% off and 85% right in sign). RPBE met it. Trends between faces are barely tested. No measured case had a halogen, a precursor or a large ligand, or was on Mo or a silicide.", "In all 26 whole reactions that were checked against tabulated enthalpies (of metal halides, carbonyls and RuO₄), all four methods put the way from the gaseous precursor to the film too far uphill, by a mean 1.6 to 1.9 eV a molecule (47% to 57% of the mean size). Their spread doesn't show this error, and how it's shared among the steps is unknown.", "A random 162 steps were searched again on PET-MAD alone, about three times as hard and from another seed. In rev-vdW-DF2 its top was over 0.1 eV lower (about 14% of a typical barrier) in 24, and that much higher in 11. Only 10 of the lower ones were converged saddles that lead to the products, and those were at most 0.5 eV lower.", "As a test of the program alone, VASP made r²SCAN+rVV10 single points on the same structures for 1099 steps of smaller fragments without spin. Its barriers differed from our DFT code's by a mean 0.004 eV (0.6% of their mean size), and by at most 0.03."], "outcome": "The top is a saddle that was converged on DFT's forces, with a negative curvature along its mode. DFT relaxations from its two sides gave the structures before and after it. Those could stop at 0.05 eV/Å, so either may be a shelf and no true minimum.", "top_above_the_reactants_eV": {"rev-vdW-DF2": 1.45, "r²SCAN+rVV10": 1.52, "optB88-vdW": 1.41, "RPBE": 1.32, "range": "0.20 eV, 14% of their mean size (0.11 eV without RPBE)"}, "top_above_the_free_molecule_eV": {"rev-vdW-DF2": -0.5, "r²SCAN+rVV10": -0.9, "optB88-vdW": -0.47, "RPBE": 0.61, "range": "1.51 eV, 244% of their mean size (0.43 eV without RPBE)", "signs": "differ, but only by RPBE's"}, "reaction_energy_eV": {"rev-vdW-DF2": 1.38, "r²SCAN+rVV10": 1.42, "optB88-vdW": 1.35, "RPBE": 1.26, "range": "0.16 eV, 12% of their mean size (0.07 eV without RPBE)", "signs": "agree"}, "rates": {"about": "By transition-state theory, at kT/h over the highest in free energy of the top and the two sides, with no tunnelling, diffusion or count of equivalent paths. Where two fragments meet, a constant is per site, and is to be multiplied by both coverages. The adsorbate's atoms vibrate harmonically on a rigid slab, with imaginary modes and those under 50 cm⁻¹ raised to that, which understates the entropy of what is loosely bound.", "°C": [200, 300, 400], "forward": {"rev-vdW-DF2_zero_point_change_to_the_top_eV": -0.03, "rev-vdW-DF2_prefactor_over_the_top_at_300_°C_per_s": "1.0e+13", "log10_rate_constant_per_s": {"rev-vdW-DF2": [-2.2, 0.5, 2.4], "r²SCAN+rVV10": [-3.0, -0.1, 1.9], "optB88-vdW": [-1.8, 0.8, 2.7], "RPBE": [-0.8, 1.6, 3.4], "range": [2.2, 1.7, 1.5], "range_without_RPBE": [1.2, 0.9, 0.8]}}, "backward": {"rev-vdW-DF2_zero_point_change_to_the_top_eV": -0.01, "rev-vdW-DF2_prefactor_over_the_top_at_300_°C_per_s": "3.1e+12", "log10_rate_constant_per_s": {"rev-vdW-DF2": [11.8, 11.9, 12.0], "r²SCAN+rVV10": [11.5, 11.7, 11.8], "optB88-vdW": [11.9, 12.0, 12.1], "RPBE": [11.9, 12.0, 12.1], "range": [0.4, 0.3, 0.3], "range_without_RPBE": [0.4, 0.3, 0.3]}}, "from_the_gas": {"about": "Of an ideal gas that is trapped at every collision, and then either leaves or takes this step, on 15 sites a nm².", "collisions_per_site_and_s_at_10_Pa": [9300.0, 8400.0, 7800.0], "log10_chance_per_collision": {"rev-vdW-DF2": [-0.2, -0.6, -1.0], "r²SCAN+rVV10": [0.0, 0.0, 0.0], "optB88-vdW": [-0.3, -0.8, -1.2], "RPBE": [-11.5, -10.2, -9.2], "range": [11.5, 10.2, 9.2], "range_without_RPBE": [0.3, 0.8, 1.2]}}}, "in_rev-vdW-DF2": {"apart": {"Al(CH3)2F*": "Al to 3 Rh; C to 1 Rh (×2)", "Al(CH3)2*": "Al to 3 Rh; C to 1 Rh", "F*": "F to 3 Rh"}, "along_the_path": {"before": {"eV_against_the_top_on_the_structures_mesh": -1.17, "parting_Al1–F10_Å": 1.73, "bonded": "Al to 3 Rh; C to 1 Rh"}, "top": {"eV_against_the_top_on_the_structures_mesh": 0.0, "parting_Al1–F10_Å": 2.81, "bonded": "Al to 3 Rh; C to 1 Rh; F to 2 Rh"}, "after": {"eV_against_the_top_on_the_structures_mesh": 0.0, "parting_Al1–F10_Å": 3.01, "bonded": "Al to 3 Rh; C to 1 Rh; F to 2 Rh"}}, "at_the_top": {"bonds_to_the_slab_Å": {"Al1–Rh(s)": [2.43, 2.5, 2.52], "C2–Rh(s)": [2.16], "F10–Rh(s)": [2.14, 2.29]}, "own_bonds_Å": {"Al1–C2": 2.33, "Al1–C6": 1.95}, "bader_charge_e": 0.45, "bader_charges_e": {"Al1": 2.07, "C2": -0.38, "C6": -0.71, "F10": -0.64}, "work_function_eV": {"clean": 5.43, "with_it": 5.03}, "d_band_centre_of_the_bonded_atoms_when_clean_eV": -1.77, "largest_move_of_a_slab_atom_Å": 0.22, "wavenumbers_cm-1": "88i 53 68 77 86 92 143 149 175 204 263 331 408 598 641 648 675 711 1166 1183 1367 1389 1390 1406 2862 2907 2938 2966 3022 3027", "structure_Å": "Al1 0.00 0.00 1.97; C2 0.36 2.28 2.30; H3 0.64 3.35 2.24; H4 -0.56 2.25 2.91; H5 1.20 1.81 2.86; C6 -0.07 -0.62 3.82; H7 -0.82 -0.07 4.41; H8 -0.33 -1.69 3.84; H9 0.92 -0.50 4.30; F10 2.73 -0.62 1.82; Rh(s) 0.12 1.78 0.22; Rh(s) 1.51 -0.62 0.06; Rh(s) -1.29 -0.62 0.01; Rh(s) 4.17 -0.57 0.04"}}, "notes": ["No barrier was sought between the gas and its adsorbed state."], "run_times": ["a search for a fragment's poses with the learned potential PET-MAD (74 atoms): 575 s on 16 vCPUs (AMD EPYC).", "a search for a step's saddles with the learned potential PET-MAD (74 atoms): 2,069 s on 16 vCPUs (Intel Xeon).", "rev-vdW-DF2 search for a saddle and its ends in our DFT code, with the learned potential PET-MAD choosing the steps, 2 runs (74 atoms): 324 to 1,305 s each on 16 vCPUs (AMD EPYC).", "rev-vdW-DF2 relaxation of a slab in our DFT code (64 atoms): 27 s on 16 vCPUs (AMD EPYC).", "rev-vdW-DF2 single point on a slab in our DFT code, with a search for lower electronic states, 3 runs (64 to 74 atoms): 18 to 455 s each on 16 vCPUs (AMD EPYC).", "r²SCAN+rVV10 single point on a slab in our DFT code, with a search for lower electronic states, 2 runs (64 to 74 atoms): 101 to 290 s each on 16 vCPUs (AMD EPYC).", "optB88-vdW single point on a slab in our DFT code, with a search for lower electronic states, 2 runs (64 to 74 atoms): 40 to 179 s each on 16 vCPUs (AMD EPYC, Intel Xeon).", "RPBE single point on a slab in our DFT code, with a search for lower electronic states, 2 runs (64 to 74 atoms): 29 to 45 s each on 16 vCPUs (AMD EPYC).", "searches for saddles and their ends with a learned potential, and not DFT (74 atoms): 24 s on one shared H100.", "rev-vdW-DF2 force constants of an adsorbate by finite differences in our DFT code, 2 runs (74 atoms): 909 to 1,528 s each on 16 vCPUs (Intel Xeon)."]}